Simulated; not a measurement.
{"formula": "Ir2S3", "space_group": "Pbcn", "property": "point defect", "of": {"defect": "N on S's site", "site": ["S", "4c", 0, 0.5452, 0.25]}, "method": {"name": "r²SCAN supercell at one k-point, searched from several starting structures in PBEsol, corrected for its size, and set against HSE06's band edges", "program": "VASP 6.6.1, with our DFT code for the band edges and the permittivity, and pydefect 0.10.1 for the correction", "known_error": "Twenty-four acceptors' levels were 0.26 eV from measured ones on average, and mostly too deep; formation energies were 0.5 eV off for Schottky and Frenkel pairs, nearly all in halides, and a like calculation of neutral oxygen vacancies was 0.8 eV off."}, "notes": ["This method has missed carriers that trap themselves on low-spin Co in its oxides, so it may miss one on Ir here, and a level near a band edge may in truth be deeper.", "N₂ is taken as no richer than at 1000 K and 1 bar, and all else is at 0 K."], "caution": "Some of these results are doubtful; see the notes after them.", "structure": {"cell": {"a": 8.502, "b": 6.027, "c": 6.167}, "sites": [["Ir", "8d", 0.1078, 0.2493, 0.0297], ["S", "4c", 0, 0.5452, 0.25], ["S", "8d", 0.1502, 0.1093, 0.391]], "relaxed_in": "r²SCAN", "starting_structure": "a calculated one from the Materials Project"}, "values": {"host_band_gap_eV": 1.78, "stable_charges": [1, 0, -1], "transition_levels": [{"charges": "+1/0", "above_valence_band_eV": null, "below_conduction_band_eV": null}, {"charges": "0/-1", "above_valence_band_eV": null, "below_conduction_band_eV": null}], "formation_energy_with_fermi_level_at_valence_band_top_eV": {"+1": 2.96, "0": null, "-1": 3.81}, "formation_energy_with_fermi_level_in_mid_gap_eV": 2.92, "growth_for_these_energies": {"favours_the_defect": "most", "chemical_potentials_from_elements_at_0_K_eV": {"N": -1.03, "S": -0.84}, "in_equilibrium_with": ["elemental Ir", "N₂ gas at 1000 K and 1 bar"]}, "unpaired_electrons": {"+1": 0, "0": 1, "-1": 0}}, "ground_state": {"method": "r²SCAN", "program": "our DFT code", "energy_above_hull_meV_per_atom": 0, "magnetic_order": "none"}, "notes_on_the_results": {"notes": ["Charges from +1 to −1 were calculated, in a supercell of 80 atoms whose images lie 12.1 Å apart. There, at one mean-value k-point, away from Γ, VASP relaxed eight defect structures with PBEsol, and then, with r²SCAN, the best at each charge that the defect held. A relaxation stops, often at its first step in the second functional, once it is predicted to gain under 4 meV more in the first or 8 meV in the second, and that gain is counted. One that runs out of steps may have up to 50 meV left. The size correction (after Kumagai and Oba) uses a static permittivity of 16.7 to 18.4 by axis. Of two sites it is on the one that is lowest at a charge of −1, by 0.36 eV in PBEsol. Its other charges were started only there, and on another site its levels may differ.", "Aligned by the mean electrostatic potential, HSE06's valence-band top lies 0.42 eV below r²SCAN's, and its conduction-band bottom 0.32 eV above r²SCAN's, whose gap is 1.04 eV with the supercell's settings. These values leave out spin–orbit coupling, which narrows the ground state's gap by 0.04 eV. Unless it is said below, a deep level stays put while those edges move, so its depth changes by that edge's shift.", "At a charge of −1, it has 4 Ir at 2.17 to 2.31 Å, where S had 4 Ir at 2.31 to 2.42 Å. At a charge of 0, with one unpaired electron and 58% of the atoms' spin on one N and one Ir, it has 3 Ir at 2.06 to 2.26 Å, where S had 4 Ir at 2.31 to 2.42 Å (of which 1 Ir is now 2.66 Å away). At a charge of +1, it has 3 Ir at 1.98 to 2.21 Å, where S had 4 Ir at 2.31 to 2.42 Å (of which 1 Ir is now 2.88 Å away), and lies 0.4 Å off the site.", "At a charge of 0 the defect can capture an electron from the conduction-band bottom, which frees 1.28 eV. Its luminescence isn't settled, since its level (0/−1) turns on whether one of its orbitals moves with a band edge, which is in doubt, so these numbers are only for information. The atoms then move, by 2.4 amu^½ Å in mass-weighted distance, and give 0.39 eV to phonons, so the emission peaks at 0.89 eV. By the forces that set off that motion, the phonons' mean energy is 39 meV, and so the Huang–Rhys factor is 9.9. That makes the band 0.29 eV wide at half its height in the cold, and 0.36 eV at 300 K. The two states' parabolas cross 0.51 eV up, which is the classical barrier to capture without light. Any error in HSE06's gap passes into these energies.", "These numbers aren't settled, and are only for information. With the Fermi level at the valence-band top, the formation energy came out at 3.32 eV at a charge of 0. Counted from the valence-band top, the runs put the level (+1/0) at 0.36 eV and the level (0/−1) at 0.50 eV.", "The energy at a charge of 0 and the levels beside it aren't settled, since they turn on whether one of its orbitals shifts with a band edge from r²SCAN to HSE06. Only the nearest neighbours are listed, so longer bonds may be left out.", "Another form of this crystal is 1 meV per atom lower, so this one may be unstable to a distortion that this supercell can't hold.", "The remaining notes are on the crystal's structure and ground state.", "At its size, the gap in r²SCAN is typically 20 to 40% too narrow, by our tests, and can be under half the real one."]}, "run_times": {"this_property": ["Our DFT code, r²SCAN single point (20 atoms, 36 k-points): 16 s on 4 vCPUs (AMD EPYC).", "Our DFT code, HSE06 single point with band energies (20 atoms, 64 k-points, bands at 3 k-points): 4.0 min on 16 vCPUs (AMD EPYC).", "Our DFT code, r²SCAN single point with band energies (20 atoms, 64 k-points, bands at 4 k-points): 18 s on 4 vCPUs (AMD EPYC).", "Our DFT code, r²SCAN DFPT Γ-point phonons, permittivity and Born charges with their ground state (20 atoms, 72 k-points, further k-points of its own for the field's response): 2.4 min on 16 vCPUs (AMD EPYC).", "pydefect, finite-size charge corrections, 9 runs: 2 to 3 s each on 4 vCPUs, summing to 22 s.", "Its runs, timed or not, include those on the perfect crystal, and any on an element, but not those behind its hull of competing phases."]}}